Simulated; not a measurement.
{"formula": "YCo", "space_group": "Pm-3m", "property": "altermagnetism and spin splitting", "method": {"name": "r²SCAN", "program": "dft", "known_error": "Its classing of a given order agreed with a second analysis for all 137 antiferromagnets in our tests, so it is as sure as the calculated order and structure."}, "notes": ["The remaining notes are on the crystal's structure and ground state.", "r²SCAN puts the magnetic metals Cr, Fe and Co too low in energy beside many of their compounds, so one that has been made can seem unstable, most of all where that element is among its competing phases.", "r²SCAN can give a metal moments that are too large, or that the real one lacks, and can choose the wrong order."], "caution": "The crystal's structure or ground state is in some doubt; see the notes after the results.", "structure": {"cell": {"a": 3.391}, "sites": [["Y", "1a", 0, 0, 0], ["Co", "1b", 0.5, 0.5, 0.5]], "relaxed_in": "r²SCAN", "starting_structure": "a calculated one from the Open Quantum Materials Database"}, "values": {"is_altermagnet": false, "largest_spin_moment_within_a_sphere_μB": 1.44}, "ground_state": {"method": "r²SCAN", "program": "dft", "energy_above_hull_meV_per_atom": 26, "magnetic_order": "antiferromagnetic"}, "notes_on_the_results": {"notes": ["In the calculated order, spins are opposed in 1/3 of the Co–Co pairs at 3.39 Å and in 2/3 at 4.80 Å. The real crystal's pattern can be another.", "It isn't an altermagnet, since a translation takes one spin's atoms to the other's, which makes the two spins' bands the same at every k-point. None of the orders that were searched is one.", "The remaining notes are on the crystal's structure and ground state.", "The crystal lies 26 meV per atom above another structure of this formula, one from the Materials Project in space group R-3m.", "Another structure of this formula, one from the Materials Project in space group Cmcm, lies 8 meV per atom below the crystal.", "In its magnetic order, a distortion strains the crystal by up to 1.5%, which is averaged out in the structure that is given."]}}